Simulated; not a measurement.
{"formula": "Ti3Ni", "space_group": "Cmcm", "property": "electric field gradients and quadrupole couplings", "method": {"name": "r²SCAN", "program": "our DFT code", "known_error": "In our tests on 74 crystals, 83 quadrupole couplings of various elements lay typically 10% from the measured ones, and within 25% four times in five, though small ones can be far off."}, "notes": ["The gradients are for atoms at rest. Vzz is the tensor's principal value of largest size. A coupling is the size of eQVzz/h, for the isotope's tabulated quadrupole moment Q (Stone, IAEA, INDC(NDS)-0833, 2021). A site's number counts its element's sites in the structure's order.", "The gradient at Ni is less sure than the known error says. In our repeats of gradients over 0.3 × 10²¹ V/m² that passed our other checks, our DFT code's and VASP's sizes differed by over a quarter at 17 of 48 sites of Ni and 12 of 44 of Ir, against 4% of all others."], "caution": "Some of these results are doubtful; see the notes after them.", "structure": {"cell": {"a": 6.505, "b": 9.268, "c": 4.047}, "sites": [["Ti", "4c", 0, 0.1048, 0.25], ["Ti", "8g", 0.2113, 0.384, 0.25], ["Ni", "4c", 0, 0.6736, 0.25]], "relaxed_in": "r²SCAN", "starting_structure": "a calculated one from the Open Quantum Materials Database"}, "values": {"sites": {"Ti1": {"Vzz_1e21_V_per_m2": -3.13, "asymmetry": 0.27, "Vzz_axis": "along b", "isotope": "49Ti", "quadrupole_coupling_size_MHz": 18.7, "highest_NQR_line_MHz": 3.98}, "Ti2": {"Vzz_1e21_V_per_m2": -2.81, "asymmetry": 0.93, "Vzz_axis": "at 64° to its shortest bond (to Ni)", "isotope": "49Ti", "quadrupole_coupling_size_MHz": 16.8, "highest_NQR_line_MHz": 3.26}, "Ni": {"Vzz_1e21_V_per_m2": -4.65, "asymmetry": 0.3, "isotope": "61Ni", "quadrupole_coupling_size_MHz": 18.2, "highest_NQR_line_MHz": 9.23}}}, "ground_state": {"method": "r²SCAN", "program": "our DFT code", "energy_above_hull_meV_per_atom": 69, "magnetic_order": "none"}, "notes_on_the_results": {"notes": ["At Ni, a coarser mesh of k-points may change the gradient by up to a quarter, or by 0.04 × 10²¹ V/m² where it is small.", "Where the asymmetry is near 1, Vzz's sign and axis say little.", "The remaining notes are on the crystal's structure and ground state.", "Another structure of this formula, one built by analogy with a form of Ti₃Pd, in space group Pm-3n, lies 38 meV per atom below the crystal."]}, "run_times": {"this_property": ["Our DFT code, r²SCAN single point with electric field gradients, 2 runs (8 atoms): 23 s (1,600 k-points) and 39 s (3,240 k-points) on 16 vCPUs (Intel Xeon)."]}}